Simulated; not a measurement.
{"formula": "Li4Pt3Si", "space_group": "R32", "property": "Seebeck coefficient against doping and temperature", "of": {"carriers": "electrons"}, "method": {"name": "Boltzmann equation at a constant relaxation time, on r²SCAN's bands with spin–orbit coupling", "program": "The DFT code and BoltzTraP2 26.3.1", "known_error": "In our tests on six undoped semimetals at 300 K, it had the wrong sign in four, and missed the measured coefficients by 9 to 177 μV/K. In later tests with the DFT code on ScAs and WSi₂, whose bands overlap by over 1 eV, it had the right signs, and missed their small coefficients by up to 7 μV/K. Our only test on a doped crystal whose bands overlap by over 0.1 eV in r²SCAN was Cu₃SbSe₄, which is really a semiconductor, and there it missed measured coefficients by up to 340 μV/K."}, "notes": ["Each mass is that of one parabolic band with as many electrons and the same conductivity or Seebeck coefficient. Those are of the electrons alone, and count the undoped crystal's own among them.", "The values without an axis are for grains of all orientations side by side.", "While one sign of carrier conducts, the coefficient depends on how the relaxation time changes with energy, and not on its length. The second set of values has scattering in proportion to the density of states, which in doped crystals missed measurements by more, nearly always falling short, and sometimes had the wrong sign. Among undoped semimetals it had the measured sign in CoSi, NbP, NbAs, TaAs and ScAs, but on r²SCAN's bands not in Fe₂VAl.", "Doping only moves the Fermi level in the static crystal's bands, which is crude at 10²¹ per cm³. Phonon drag and polarons are left out, and whether the crystal can be so doped or so heated isn't calculated."], "caution": "Some of these results are doubtful; see the notes after them.", "structure": {"cell": {"a": 6.939, "c": 16.32}, "sites": [["Li", "6c", 0, 0, 0.2257], ["Li", "18f", 0.022, 0.2613, 0.9186], ["Pt", "9d", 0.6081, 0, 0], ["Pt", "9e", 0.7387, 0, 0.5], ["Si", "6c", 0, 0, 0.3979]], "relaxed_in": "r²SCAN", "starting_structure": "a calculated one from the Materials Project"}, "values": {"net_doping_per_cm3": [1e+18, 1e+19, 1e+20, 1e+21], "seebeck_coefficient_microvolt_per_K": {"300 K": [0, 0, 0, 0], "600 K": [2, 2, 2, 0], "900 K": [2, 2, 2, 1]}, "seebeck_coefficient_with_scattering_by_density_of_states_microvolt_per_K": {"300 K": [17, 17, 16, 9], "600 K": [25, 25, 24, 20], "900 K": [25, 25, 25, 22]}, "seebeck_coefficient_by_axis_microvolt_per_K": {"a": {"300 K": [-1, -1, -1, -2], "600 K": [2, 2, 2, -2], "900 K": [2, 2, 2, -2]}, "c": {"300 K": [0, 0, 1, 4], "600 K": [1, 1, 2, 7], "900 K": [3, 3, 4, 9]}}, "conductivity_over_relaxation_time_1e18_per_ohm_m_s": {"300 K": [170, 170, 170, 170], "600 K": [170, 170, 170, 170], "900 K": [170, 170, 170, 170]}, "conductivity_over_relaxation_time_by_axis_1e18_per_ohm_m_s": {"a": {"300 K": [170, 170, 170, 170], "600 K": [170, 170, 170, 170], "900 K": [180, 180, 180, 180]}, "c": {"300 K": [160, 160, 160, 160], "600 K": [150, 150, 150, 150], "900 K": [150, 150, 150, 150]}}, "undoped_seebeck_coefficient_microvolt_per_K": {"300 K": 0, "600 K": 2, "900 K": 2}, "undoped_seebeck_coefficient_with_scattering_by_density_of_states_microvolt_per_K": {"300 K": 17, "600 K": 25, "900 K": 25}, "undoped_seebeck_coefficient_by_axis_microvolt_per_K": {"a": {"300 K": 0, "600 K": 2, "900 K": 2}, "c": {"300 K": 0, "600 K": 1, "900 K": 3}}, "undoped_conductivity_over_relaxation_time_1e18_per_ohm_m_s": {"300 K": 170, "600 K": 170, "900 K": 170}, "undoped_conductivity_over_relaxation_time_by_axis_1e18_per_ohm_m_s": {"a": {"300 K": 170, "600 K": 170, "900 K": 180}, "c": {"300 K": 160, "600 K": 150, "900 K": 150}}, "undoped_carriers_of_each_sign_per_cm3": {"300 K": 1.3e+21, "600 K": 1.4e+21, "900 K": 1.6e+21}, "fermi_level_above_the_conduction_band_bottom_eV": {"300 K": [0.46, 0.46, 0.47, 0.51], "600 K": [0.46, 0.46, 0.46, 0.51], "900 K": [0.45, 0.45, 0.46, 0.51]}, "conductivity_mass_in_electron_masses": {"300 K": [0.63, 0.63, 0.64, 0.73], "600 K": [0.68, 0.68, 0.69, 0.76], "900 K": [0.74, 0.74, 0.75, 0.82]}, "seebeck_mass_in_electron_masses": {"300 K": [1.7, 1.7, 1.7, 1.8], "600 K": [1.6, 1.6, 1.6, 1.7], "900 K": [1.5, 1.5, 1.5, 1.6]}, "highest_power_factor_over_relaxation_time_1e10_W_per_m_K2_s": {"300 K": 0.005}, "doping_at_that_power_factor_per_cm3": {"300 K": 5e+20}, "seebeck_coefficient_at_that_power_factor_microvolt_per_K": {"300 K": -1}, "overlap_of_these_bands_eV": 0.85}, "ground_state": {"method": "r²SCAN", "program": "dft", "energy_above_hull_meV_per_atom": 0, "magnetic_order": "none"}, "notes_on_the_results": {"notes": ["The undoped crystal's own electrons and holes change the coefficient by 10 μV/K or more up to 10²¹ per cm³ at 300 K, up to 10²¹ at 600 K and up to 10²¹ at 900 K, and the second set's often at heavier doping and lower temperature too. Those values, of which some even have their sign reversed, hang on the overlap, and on giving electrons and holes the same relaxation time. HSE06 gives these bands no gap.", "The bands have an overlap of 0.85 eV, against an overlap of 0.73 eV without spin–orbit coupling. A narrow gap or an overlap can change much with the method, and these results with it.", "Within 0.3 eV of their bottom, the conduction bands have minima at a point near k = (0, 0, 0.33) (2 valleys, in one spin–orbit branch), at a point near k = (0, 0, 0.5) (2 valleys, in one spin–orbit branch, 0.07 eV higher) and at a point near k = (0.03, 0, 1.44) (2 valleys, in one spin–orbit branch, 0.18 eV higher). Here k is in the reciprocal axes of the conventional cell. Valleys with a barrier of under 15 meV between them count as one. Where the coupling parts the spins, a valley that is named for a point may lie beside it.", "BoltzTraP2 interpolated the bands from 659 k-points that symmetry leaves distinct, and misses further points in and around the overlap by about 7 meV.", "If the real crystal has a gap, even HSE06 may leave it too narrow or closed, since the structure was relaxed without one, which can move the bonds that set it.", "The undoped values hang on the overlap, and the coefficient above all on the assumption that electrons and holes have the same relaxation time.", "The highest power factor is sought among the dopings of 10¹⁷ to 10²¹ per cm³ that give the coefficient the carriers' own sign, and leave the Fermi level within 0.5 eV of the overlap. At 600 and 900 K there is no such doping. At 300 K its coefficient is under 100 μV/K in size, so the carriers' own conduction of heat would leave a poor thermoelectric."]}, "run_times": {"this_property": ["r²SCAN+SOC single point with band energies, 4 runs (16 atoms, 6×6×6 k-mesh): from 34 s (bands at 31 k-points) to 1.7 min (bands at 270 k-points) on 16 vCPUs (AMD EPYC), summing to 5.2 min.", "BoltzTraP2, band interpolation and Boltzmann transport (16 atoms, 20 bands, 659 irreducible k-points): 77 s on 4 vCPUs (AMD EPYC).", "BoltzTraP2, band interpolation and search for valleys (16 atoms, 20 bands, 659 irreducible k-points): 44 s on 4 vCPUs (AMD EPYC).", "Together these used 92 vCPU-minutes."]}}